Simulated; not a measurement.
{"formula": "K2NaNbOF5", "space_group": "I4mm", "property": "relaxed structure and formation energy", "method": {"name": "r²SCAN", "program": "dft", "known_error": "On oxides and halides in our tests, it missed measured formation enthalpies by 0.07 eV per atom and volumes by 1% on average. Its competing phases and elements may have used any of our builds. Put on one zero, their energies agreed within 0.13 meV per atom in nine of ten, but about one magnetic run in fifty ended in another state."}, "notes": ["A learned potential took the relaxation's first steps, and DFT finished it. No distortion of lower symmetry was looked for, except any that an order of spins or orbitals brings, so the crystal may be unstable against one.", "The hull is built from a list of measured and predicted phases of these elements, in the same method. Most of those were relaxed by a learned potential and then loosely by DFT, which in a few left the potential's cell as it was.", "In our tests the cohesive energies of 22 transition metals missed by 0.4 eV per atom on average, and a compound carries its elements' errors in proportion.", "A label such as F1 counts that element's sites, in the structure's order.", "The formation energy is relative to bcc K, bcc Na, bcc Nb, O₂ molecules and F₂ molecules.", "Our list of phases has no other structure of this formula, so none was compared.", "Its gap is called direct or indirect in the zone of the magnetic cell, which is twice as large as the crystal's primitive cell and folds its bands.", "r²SCAN can choose the wrong magnetic order, or give one to a crystal that really has none."], "caution": "Some of these results are doubtful; see the notes after them.", "values": {"formation_energy_eV_per_atom": -3.076, "energy_above_hull_meV_per_atom": 30, "cohesive_energy_eV_per_atom": 4.72, "band_gap_eV": 1.8, "gap_is_direct": false, "least_direct_gap_eV": 1.82, "density_g_per_cm3": 3.3, "volume_Å3_per_atom": 15.36, "magnetic_order": "antiferromagnetic", "kind_of_order_is_decided_in_this_method": false, "net_moment_μB_per_formula_unit": 0.0, "dimensions_of_bonding": 3, "is_polar": true, "nearest_neighbours_Å": {"Nb–O": 1.77, "Nb–F": 2.06, "Na–F": 2.22, "K–F": 2.87}, "neighbours": {"K": "10 F (4 at 2.87, 2 at 3.01 and 4 at 3.15 Å) and 2 O at 3.03 Å [KF₁₀O₂ cuboctahedron]", "Na": "5 F (4 at 2.22 and 1 at 2.25 Å) and 1 O at 2.30 Å [NaF₅O octahedron]", "Nb": "1 O at 1.77 Å and 5 F (4 at 2.06 and 1 at 2.13 Å) [NbOF₅ octahedron, uneven bonds, angles 83 to 97°]", "O": "1 Nb at 1.77 Å, 1 Na at 2.30 Å and 4 K at 3.03 Å", "F1": "1 Nb at 2.13 Å, 1 Na at 2.25 Å and 4 K at 3.01 Å", "F2": "1 Nb at 2.06 Å, 1 Na at 2.22 Å and 4 K (2 at 2.87 and 2 at 3.15 Å)"}, "shortest_distances_of_other_pairs_Å": {"K–Na": 3.63, "K–Nb": 3.65}, "lowest_mixture_of_other_formulas": [{"formula": "K3NbOF6", "space_group": "P2_12_12_1", "share_of_atoms": 0.733, "formation_energy_eV_per_atom": -3.228, "structure_is_by_analogy": true}, {"formula": "NaF", "space_group": "Fm-3m", "share_of_atoms": 0.2, "formation_energy_eV_per_atom": -2.951, "structure_is_from": "the Materials Project"}, {"formula": "NbO", "space_group": "Pm-3m", "share_of_atoms": 0.067, "formation_energy_eV_per_atom": -2.218, "structure_is_from": "the Materials Project"}], "energy_above_that_mixture_meV_per_atom": 30}, "structure": {"cell": {"a": 6.029, "c": 8.452}, "sites": [["K", "4b", 0, 0.5, 0], ["Na", "2a", 0, 0, 0.2384], ["Nb", "2a", 0, 0, 0.7566], ["O", "2a", 0, 0, 0.9666], ["F", "2a", 0, 0, 0.5042], ["F", "8c", 0.2401, 0.2401, 0.7266]], "relaxed_in": "r²SCAN", "before_relaxation": {"source": "a calculated one from the Alexandria database", "space_group": "I4mm", "cell": {"a": 6.155, "c": 8.629}, "sites": [["K", "4b", 0, 0.5, 0], ["Na", "2a", 0, 0, 0.2359], ["Nb", "2a", 0, 0, 0.7534], ["O", "2a", 0, 0, 0.9625], ["F", "2a", 0, 0, 0.5018], ["F", "8c", 0.239, 0.239, 0.7234]]}}, "notes_on_the_results": {"notes": ["The lowest orders that were compared lie within 1 meV per magnetic atom of each other, so in this method the crystal would order only below about 10 K, if at all, unless other pairs of spins couple more strongly.", "Through its 1 O and 5 F, Na shares corners with 6 Nb. Through its 1 O and 5 F, Nb shares corners with 6 Na. That count leaves out K.", "The magnetic order is undecided, since the lowest states are too close to rank with confidence.", "The gap depends on the order: in r²SCAN and on the same k-points, another state, with a net moment of 1.0 μB per formula unit, has a gap that is 0.06 eV narrower.", "Without a U, the gap in r²SCAN of a compound with moments on an open d shell can be several times too narrow."]}, "run_times": {"relaxation_and_ground_state": ["The learned potential PET-MAD, first guess at the structure, which DFT may not use (10 atoms): 9 s on 4 vCPUs (AMD EPYC).", "r²SCAN single point, 8 runs: from 9 s (10 atoms, 75 k-points, light settings) to 24 s (10 atoms, 6×6×6 k-mesh, spin-polarised) on 4 vCPUs (Intel Xeon), summing to 2.2 min.", "r²SCAN single point (20 atoms, 108 k-points, spin-polarised): 17 s on 16 vCPUs (Intel Xeon).", "r²SCAN relaxation (10 atoms, 75 k-points, spin-polarised, 6 steps): 25 s on 4 vCPUs (Intel Xeon).", "r²SCAN single point with band energies, 2 runs (20 atoms, 108 k-points, spin-polarised): 37 s (bands at 23 k-points) and 57 s (bands at 60 k-points) on 16 vCPUs (Intel Xeon).", "Together these used 41 vCPU-minutes."]}}